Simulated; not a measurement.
{"material": "MoIr₃ on β-Ga₂O₃(100)", "family": "contacts to zinc oxide and gallium oxide", "design": {"semiconductor": "beta-Ga2O3", "face": "(100)", "contact": "MoIr3"}, "name": "MoIr₃ on β-Ga₂O₃(100)", "semiconductor": "beta-Ga2O3", "semiconductor_face": "(100)", "contact": "MoIr3", "contact_structure": "relaxed from COD 1523680", "contact_space_group": "P6_3/mmc", "spin": "none, so any magnetic order is left out", "terminating_element": null, "segregated_element": null, "method": "Periodic cells of alternating semiconductor and contact, each with two interfaces and its own orientation of the contact, which takes the strain. The learned potential PET-MAD chose each cell's endings and arrangement. The DFT code then relaxed all but the semiconductor's middle in r²SCAN (PAW, 480 eV). A barrier joins r²SCAN's Fermi level to the bulk's HSE06 band edges through the electrostatic potential in that middle. It and the interface energy are means of the cell's two interfaces. The interface energy is against the bulk semiconductor and the strained contact, whose strain energy is the learned potential's, at the chemical potentials given, and against the pure element for any added atoms. A relaxation has settled once its forces are under 0.12 eV/Å and the next step promises under 0.03 eV, or once they are under 0.35 eV/Å and two steps have gained under 0.03 eV.", "check_against_measurements": {"summary": "This method failed its comparison with measurements on such contacts. Against published electron barriers of 28 contacts on ZnO and β-Ga₂O₃, it was 0.57 eV off (root mean square), and 0.28 eV too low on average. The difference between two contacts was 0.75 eV off, which is worse than the 0.25 eV of predicting none, as it makes barriers vary with the metal far more than measured ones do. Compounds and interface energies are unchecked. That comparison came before the search was made to favour stoichiometric faces, and a rerun of most of its cases was still worse than predicting none. The calculated gaps of ZnO and β-Ga₂O₃ are only 2.50 and 4.19 eV, against a measured 3.35 (as quoted in Allen's thesis, University of Canterbury, 2008) and 4.88 (as quoted by Mock et al., Physical Review B 96, 245205, 2017), so hole barriers are probably too low. So these values are this method's, and aren't known to be a real contact's.", "properties": {}}, "notes": ["every interface is clean and at 0 K; the search lets the outer 3 to 4 Å of each crystal mix, which for a reactive metal can take up most or all of the contact, as that may be only 11 Å thick", "the search is short and can miss the lowest arrangement, and the barriers have no image lowering or band bending", "the k-mesh is shifted to leave out the zone's centre, so states at a band's very edge aren't sampled; a negative barrier means that the Fermi level lies in the band, and its size is rough"], "caution": "Some of these results are doubtful; see the notes after them.", "electron_barrier_eV": 1.04, "hole_barrier_eV": 3.15, "hse06_band_gap_eV": 4.19, "interface_energy_J_per_m2": 1.84, "values_are": "means over the cells", "cells_without_a_result": 0, "barrier_standard_error_eV": 0.26, "barrier_standard_error_is": "from the difference between a cell's two interfaces", "chemical_potentials_against_the_elements_eV": {"Ga": -2.61, "O": -1.74, "Mo": -0.72, "Ir": -0.24}, "cells": [{"contact_face": "(10-10)", "contact_strains_percent": [5.6, 3.9], "area_angstrom2": 52.9, "formula": "Ga47Ir36Mo15O78", "electron_barrier_eV": 1.11, "hole_barrier_eV": 3.08, "interface_energy_J_per_m2": 1.69, "rough_electron_barriers_at_the_semiconductors_upper_and_lower_faces_from_the_field_in_its_middle_eV": [0.63, 1.59], "k_mesh": [6, 4, 1], "largest_force_eV_per_angstrom": 0.06, "relaxation_settled": true, "thickest_mixed_layer_angstrom": 1.2, "contact_atoms": 51, "contact_atoms_over_3.6_angstrom_from_the_semiconductors": 31, "structure_from_the_learned_potential": {"lattice_angstrom": [[0.0, 5.808, 0.0], [-9.115, 0.0, 0.0], [-0.714, 0.289, 40.165]], "species": ["Ir", "Ir", "Mo", "Mo", "Ir", "Ir", "Ir", "Ir", "Ir", "Ir", "Ir", "Ir", "Ir", "Ir", "Mo", "Mo", "O", "Ga", "O", "O", "Mo", "O", "O", "O", "O", "Ga", "O", "O", "O", "O", "O", "Ga", "Ga", "Ga", "Ga", "Ga", "O", "O", "O", "O", "O", "O", "Ga", "Ga", "Ga", "Ga", "Ga", "Ga", "O", "O", "O", "O", "O", "O", "O", "O", "O", "O", "O", "O", "Ga", "Ga", "Ga", "Ga", "Ga", "Ga", "O", "O", "O", "O", "O", "O", "Ga", "Ga", "Ga", "Ga", "Ga", "Ga", "O", "O", "O", "O", "O", "O", "O", "O", "O", "O", "O", "O", "Ga", "Ga", "Ga", "Ga", "Ga", "Ga", "O", "O", "O", "O", "O", "O", "Ga", "Ga", "Ga", "Ga", "Ga", "Ga", "O", "O", "O", "O", "O", "O", "O", "O", "O", "O", "O", "O", "Ga", "Ga", "Ga", "Ga", "Ga", "Ga", "O", "O", "O", "O", "O", "O", "Ga", "Ga", "Ga", "O", "O", "O", "Mo", "O", "O", "Mo", "Ga", "O", "Ir", "Ir", "Mo", "Mo", "Ir", "Ir", "Ir", "Ir", "Ir", "Ir", "Ir", "Ir", "Mo", "Mo", "Ir", "Ir", "Mo", "Mo", "Ir", "Ir", "Ir", "Ir", "Ir", "Ir", "Ir", "Ir", "Ir", "Ir", "Ir", "Ir", "Mo", "Mo"], "cartesian_positions_angstrom": [[-4.591, 2.687, -17.976], [-0.021, 2.637, -17.927], [-4.57, 5.589, -17.953], [-0.043, 5.587, -17.91], [-2.307, 4.106, -17.25], [-6.864, 4.152, -17.227], [-6.84, 1.222, -17.173], [-2.298, 1.298, -17.165], [-4.577, 4.206, -15.713], [-0.052, 4.084, -15.698], [-4.547, 1.232, -15.666], [-0.058, 1.245, -15.611], [-6.755, 2.783, -14.988], [-2.375, 2.85, -14.896], [-6.862, 5.606, -14.857], [-2.397, 5.503, -14.774], [-8.644, 0.18, -13.727], [-4.587, 1.408, -13.096], [-2.775, 5.682, -13.116], [-6.151, 0.097, -13.126], [-7.866, 1.707, -12.974], [-3.151, 2.67, -13.037], [-6.164, 2.694, -12.936], [-0.008, 2.887, -12.742], [-4.571, 1.526, -11.149], [-2.977, 3.021, -10.997], [-7.515, 1.527, -11.027], [-4.548, 4.178, -10.957], [-1.561, 4.367, -10.91], [-1.493, 1.764, -10.894], [-7.608, 4.162, -10.851], [-6.042, 3.026, -10.785], [-0.144, 3.157, -10.698], [-4.535, -0.012, -10.055], [-1.54, 0.167, -10.011], [-7.575, -0.038, -9.959], [-6.036, 0.043, -8.998], [-9.112, 0.087, -8.992], [-3.064, 0.11, -8.986], [-3.056, 2.917, -8.949], [-6.07, 2.84, -8.892], [-9.11, 2.909, -8.834], [-4.533, 2.922, -7.864], [-1.565, 2.933, -7.862], [-7.58, 2.924, -7.817], [-3.045, 5.749, -7.042], [-0.009, 5.747, -7.041], [-6.058, 5.75, -7.031], [-7.582, 4.554, -6.998], [-1.529, 4.544, -6.989], [-4.556, 4.528, -6.979], [-1.529, 1.348, -6.882], [-7.586, 1.335, -6.872], [-4.557, 1.345, -6.871], [-3.039, 0.155, -5.05], [-0.0, 0.152, -5.058], [-6.074, 0.154, -5.047], [-3.038, 2.77, -4.931], [0.0, 2.77, -4.931], [-6.076, 2.77, -4.931], [-1.519, 1.561, -4.864], [-7.596, 1.561, -4.864], [-4.557, 1.561, -4.864], [-3.038, 4.38, -4.054], [0.0, 4.38, -4.054], [-6.076, 4.38, -4.054], [-1.519, 4.423, -3.02], [-7.596, 4.423, -3.02], [-4.557, 4.423, -3.02], [-1.519, 1.426, -2.931], [-7.596, 1.426, -2.931], [-4.557, 1.426, -2.931], [0.0, 1.469, -1.897], [-6.076, 1.469, -1.897], [-3.038, 1.469, -1.897], [-1.519, 4.288, -1.087], [-7.596, 4.288, -1.087], [-4.557, 4.288, -1.087], [0.0, 3.079, -1.02], [-6.076, 3.079, -1.02], [-3.038, 3.079, -1.02], [0.0, 5.69, -0.913], [-6.076, 5.69, -0.913], [-3.038, 5.69, -0.913], [-1.519, 4.504, 0.913], [-7.596, 4.504, 0.913], [-4.557, 4.504, 0.913], [-1.519, 1.308, 1.02], [-7.596, 1.308, 1.02], [-4.557, 1.308, 1.02], [0.0, 0.099, 1.087], [-6.076, 0.099, 1.087], [-3.038, 0.099, 1.087], [-1.519, 2.918, 1.897], [-7.596, 2.918, 1.897], [-4.557, 2.918, 1.897], [0.0, 2.961, 2.931], [-6.076, 2.961, 2.931], [-3.038, 2.961, 2.931], [0.0, 5.772, 3.02], [-6.076, 5.772, 3.02], [-3.038, 5.772, 3.02], [-7.596, 0.006, 4.054], [-4.557, 0.006, 4.054], [-1.519, 0.006, 4.054], [0.0, 2.826, 4.864], [-6.076, 2.826, 4.864], [-3.038, 2.826, 4.864], [-7.596, 1.616, 4.931], [-4.557, 1.616, 4.931], [-1.519, 1.616, 4.931], [-7.594, 4.238, 5.064], [-4.576, 4.234, 5.07], [-1.501, 4.233, 5.066], [-3.038, 3.039, 6.867], [-9.092, 3.046, 6.903], [-6.1, 3.043, 6.912], [-3.038, 5.665, 6.918], [-9.111, 5.664, 7.036], [-6.083, 5.662, 7.042], [-7.596, 4.454, 7.021], [-1.534, 4.45, 7.038], [-4.546, 4.45, 7.045], [-3.024, 1.437, 7.811], [-9.089, 1.476, 7.889], [-6.11, 1.473, 7.898], [-4.546, 1.506, 8.876], [-1.519, 1.531, 8.894], [-1.586, 4.332, 8.965], [-4.496, 4.328, 8.98], [-7.596, 4.366, 9.002], [-7.607, 1.477, 9.029], [-0.053, 4.42, 9.904], [-6.029, 4.41, 9.93], [-3.049, 3.979, 10.163], [-2.994, 0.089, 10.615], [-6.027, 2.786, 10.878], [-0.049, 2.836, 10.915], [-4.295, 1.518, 10.922], [-6.029, 0.165, 10.957], [-0.116, 0.147, 10.975], [-1.74, 1.576, 10.968], [-7.596, 1.491, 11.006], [-4.302, 4.418, 12.146], [-5.447, 2.858, 12.914], [-0.692, 3.074, 12.923], [-5.313, 0.147, 12.952], [-0.753, 0.049, 12.957], [-3.005, 1.602, 13.548], [-7.606, 1.53, 13.644], [-2.913, 4.524, 13.66], [-7.593, 4.419, 13.713], [-0.753, 1.56, 15.187], [-5.308, 1.561, 15.195], [-5.29, 4.376, 15.197], [-0.768, 4.39, 15.232], [-3.019, 0.108, 15.92], [-7.569, 0.034, 15.934], [-3.019, 2.966, 15.964], [-7.582, 2.988, 15.99], [-0.742, 2.98, 17.562], [-5.292, 3.002, 17.547], [-0.74, 0.104, 17.533], [-5.294, 0.082, 17.528], [-3.014, 4.46, 18.308], [-7.581, 4.455, 18.322], [-3.021, 1.546, 18.305], [-7.576, 1.544, 18.307], [-0.741, 4.451, 19.87], [-5.296, 4.449, 19.852], [-0.736, 1.541, 19.865], [-5.299, 1.542, 19.848], [-3.012, 0.114, 20.632], [-7.578, 0.1, 20.628], [-3.017, 2.966, 20.644], [-7.583, 2.972, 20.628]]}, "structure_relaxed_in_r2scan": {"lattice_angstrom": [[0.0, 5.808, 0.0], [-9.115, 0.0, 0.0], [-0.682, 0.345, 40.023]], "species": ["Ir", "Ir", "Mo", "Mo", "Ir", "Ir", "Ir", "Ir", "Ir", "Ir", "Ir", "Ir", "Ir", "Ir", "Mo", "Mo", "O", "Ga", "O", "O", "Mo", "O", "O", "O", "O", "Ga", "O", "O", "O", "O", "O", "Ga", "Ga", "Ga", "Ga", "Ga", "O", "O", "O", "O", "O", "O", "Ga", "Ga", "Ga", "Ga", "Ga", "Ga", "O", "O", "O", "O", "O", "O", "O", "O", "O", "O", "O", "O", "Ga", "Ga", "Ga", "Ga", "Ga", "Ga", "O", "O", "O", "O", "O", "O", "Ga", "Ga", "Ga", "Ga", "Ga", "Ga", "O", "O", "O", "O", "O", "O", "O", "O", "O", "O", "O", "O", "Ga", "Ga", "Ga", "Ga", "Ga", "Ga", "O", "O", "O", "O", "O", "O", "Ga", "Ga", "Ga", "Ga", "Ga", "Ga", "O", "O", "O", "O", "O", "O", "O", "O", "O", "O", "O", "O", "Ga", "Ga", "Ga", "Ga", "Ga", "Ga", "O", "O", "O", "O", "O", "O", "Ga", "Ga", "Ga", "O", "O", "O", "Mo", "O", "O", "Mo", "Ga", "O", "Ir", "Ir", "Mo", "Mo", "Ir", "Ir", "Ir", "Ir", "Ir", "Ir", "Ir", "Ir", "Mo", "Mo", "Ir", "Ir", "Mo", "Mo", "Ir", "Ir", "Ir", "Ir", "Ir", "Ir", "Ir", "Ir", "Ir", "Ir", "Ir", "Ir", "Mo", "Mo"], "cartesian_positions_angstrom": [[-4.608, 2.649, -17.934], [-0.054, 2.593, -17.88], [-4.59, 5.577, -17.874], [-0.065, 5.539, -17.807], [-2.326, 4.049, -17.224], [-6.898, 4.082, -17.198], [-6.865, 1.176, -17.117], [-2.328, 1.242, -17.136], [-4.568, 4.189, -15.705], [-0.089, 3.988, -15.663], [-4.579, 1.216, -15.648], [-0.167, 1.114, -15.494], [-6.681, 2.792, -14.962], [-2.442, 2.809, -14.882], [-6.896, 5.503, -14.846], [-2.405, 5.439, -14.741], [-8.647, 0.172, -13.705], [-4.536, 1.319, -13.056], [-2.881, 5.711, -13.098], [-6.217, 0.096, -13.127], [-7.836, 1.739, -13.041], [-3.154, 2.647, -12.981], [-6.119, 2.661, -12.944], [0.0, 2.87, -12.681], [-4.597, 1.496, -11.104], [-2.966, 3.026, -11.031], [-7.521, 1.564, -11.023], [-4.555, 4.156, -10.921], [-1.549, 4.356, -10.894], [-1.504, 1.757, -10.849], [-7.589, 4.172, -10.829], [-6.05, 2.989, -10.778], [-0.116, 3.128, -10.72], [-4.545, -0.038, -10.022], [-1.539, 0.15, -10.0], [-7.576, -0.009, -9.985], [-6.053, 0.044, -8.972], [-9.102, 0.089, -8.978], [-3.062, 0.089, -8.962], [-3.058, 2.918, -8.931], [-6.072, 2.847, -8.87], [-9.106, 2.922, -8.831], [-4.532, 2.925, -7.862], [-1.562, 2.935, -7.874], [-7.584, 2.933, -7.818], [-3.043, 5.746, -7.037], [-0.006, 5.748, -7.043], [-6.065, 5.75, -7.03], [-7.586, 4.55, -6.958], [-1.525, 4.542, -6.969], [-4.56, 4.529, -6.956], [-1.525, 1.348, -6.87], [-7.588, 1.34, -6.857], [-4.559, 1.342, -6.856], [-3.038, 0.161, -5.028], [-0.003, 0.16, -5.034], [-6.075, 0.162, -5.026], [-3.038, 2.77, -4.931], [0.0, 2.77, -4.931], [-6.076, 2.77, -4.931], [-1.519, 1.561, -4.864], [-7.596, 1.561, -4.864], [-4.557, 1.561, -4.864], [-3.038, 4.38, -4.054], [0.0, 4.38, -4.054], [-6.076, 4.38, -4.054], [-1.519, 4.423, -3.02], [-7.596, 4.423, -3.02], [-4.557, 4.423, -3.02], [-1.519, 1.426, -2.931], [-7.596, 1.426, -2.931], [-4.557, 1.426, -2.931], [0.0, 1.469, -1.897], [-6.076, 1.469, -1.897], [-3.038, 1.469, -1.897], [-1.519, 4.288, -1.087], [-7.596, 4.288, -1.087], [-4.557, 4.288, -1.087], [0.0, 3.079, -1.02], [-6.076, 3.079, -1.02], [-3.038, 3.079, -1.02], [0.0, 5.69, -0.913], [-6.076, 5.69, -0.913], [-3.038, 5.69, -0.913], [-1.519, 4.504, 0.913], [-7.596, 4.504, 0.913], [-4.557, 4.504, 0.913], [-1.519, 1.308, 1.02], [-7.596, 1.308, 1.02], [-4.557, 1.308, 1.02], [0.0, 0.099, 1.087], [-6.076, 0.099, 1.087], [-3.038, 0.099, 1.087], [-1.519, 2.918, 1.897], [-7.596, 2.918, 1.897], [-4.557, 2.918, 1.897], [0.0, 2.961, 2.931], [-6.076, 2.961, 2.931], [-3.038, 2.961, 2.931], [0.0, 5.772, 3.02], [-6.076, 5.772, 3.02], [-3.038, 5.772, 3.02], [-7.596, 0.006, 4.054], [-4.557, 0.006, 4.054], [-1.519, 0.006, 4.054], [0.0, 2.826, 4.864], [-6.076, 2.826, 4.864], [-3.038, 2.826, 4.864], [-7.596, 1.616, 4.931], [-4.557, 1.616, 4.931], [-1.519, 1.616, 4.931], [-7.594, 4.232, 5.04], [-4.575, 4.227, 5.044], [-1.502, 4.227, 5.042], [-3.04, 3.038, 6.849], [-9.09, 3.044, 6.882], [-6.1, 3.042, 6.889], [-3.038, 5.663, 6.901], [-9.108, 5.664, 7.01], [-6.084, 5.664, 7.012], [-7.595, 4.452, 7.019], [-1.532, 4.45, 7.032], [-4.546, 4.45, 7.038], [-3.026, 1.434, 7.811], [-9.09, 1.472, 7.888], [-6.108, 1.469, 7.893], [-4.548, 1.499, 8.857], [-1.518, 1.518, 8.869], [-1.578, 4.32, 8.941], [-4.512, 4.321, 8.953], [-7.595, 4.371, 8.987], [-7.604, 1.48, 9.004], [-0.055, 4.427, 9.899], [-6.032, 4.418, 9.93], [-3.057, 3.988, 10.144], [-2.981, 0.088, 10.603], [-6.011, 2.798, 10.882], [-0.069, 2.842, 10.899], [-4.279, 1.529, 10.921], [-6.019, 0.171, 10.945], [-0.124, 0.147, 10.976], [-1.763, 1.584, 10.971], [-7.596, 1.482, 11.006], [-4.3, 4.424, 12.137], [-5.438, 2.868, 12.903], [-0.654, 3.008, 12.929], [-5.289, 0.151, 12.939], [-0.769, 0.096, 12.961], [-3.026, 1.63, 13.532], [-7.597, 1.562, 13.63], [-2.872, 4.535, 13.643], [-7.592, 4.403, 13.714], [-0.746, 1.597, 15.182], [-5.299, 1.611, 15.172], [-5.311, 4.357, 15.189], [-0.744, 4.344, 15.219], [-3.023, 0.13, 15.818], [-7.595, 0.049, 15.852], [-3.006, 2.998, 15.934], [-7.557, 2.986, 15.978], [-0.733, 2.992, 17.55], [-5.282, 3.005, 17.525], [-0.735, 0.093, 17.493], [-5.285, 0.09, 17.473], [-3.01, 4.506, 18.238], [-7.573, 4.511, 18.257], [-3.006, 1.509, 18.233], [-7.581, 1.491, 18.25], [-0.736, 4.486, 19.83], [-5.29, 4.472, 19.79], [-0.733, 1.492, 19.82], [-5.296, 1.531, 19.782], [-3.026, 0.12, 20.544], [-7.565, 0.102, 20.546], [-3.01, 2.981, 20.528], [-7.579, 2.975, 20.513]]}}, {"contact_face": "(0001)", "contact_strains_percent": [5.6, -4.4], "area_angstrom2": 52.9, "formula": "Ga48Ir36Mo14O79", "electron_barrier_eV": 0.97, "hole_barrier_eV": 3.22, "interface_energy_J_per_m2": 1.98, "rough_electron_barriers_at_the_semiconductors_upper_and_lower_faces_from_the_field_in_its_middle_eV": [0.76, 1.17], "k_mesh": [6, 4, 1], "largest_force_eV_per_angstrom": 0.229, "relaxation_settled": true, "thickest_mixed_layer_angstrom": 0.4, "contact_atoms": 50, "contact_atoms_over_3.6_angstrom_from_the_semiconductors": 32, "structure_from_the_learned_potential": {"lattice_angstrom": [[0.0, 5.808, 0.0], [-9.115, 0.0, 0.0], [1.173, -0.424, 39.792]], "species": ["Mo", "Ir", "Ir", "Ir", "Mo", "Ir", "Ir", "Ir", "Ir", "Ir", "Ir", "Ir", "Ir", "Ir", "Mo", "Mo", "O", "O", "Mo", "O", "Ga", "Ga", "O", "O", "O", "O", "O", "O", "O", "Ga", "O", "Ga", "O", "Ga", "Ga", "Ga", "Ga", "O", "O", "O", "O", "O", "O", "Ga", "Ga", "Ga", "Ga", "Ga", "Ga", "O", "O", "O", "O", "O", "O", "O", "O", "O", "O", "O", "O", "Ga", "Ga", "Ga", "Ga", "Ga", "Ga", "O", "O", "O", "O", "O", "O", "Ga", "Ga", "Ga", "Ga", "Ga", "Ga", "O", "O", "O", "O", "O", "O", "O", "O", "O", "O", "O", "O", "Ga", "Ga", "Ga", "Ga", "Ga", "Ga", "O", "O", "O", "O", "O", "O", "Ga", "Ga", "Ga", "Ga", "Ga", "Ga", "O", "O", "O", "O", "O", "O", "O", "O", "O", "O", "O", "O", "Ga", "Ga", "Ga", "Ga", "Ga", "Ga", "O", "O", "O", "O", "O", "O", "Ga", "Ga", "Ga", "Ga", "O", "O", "O", "O", "Mo", "O", "O", "O", "Mo", "Ir", "Mo", "Ir", "Ir", "Ir", "Ir", "Ir", "Ir", "Ir", "Ir", "Ir", "Ir", "Mo", "Ir", "Mo", "Mo", "Mo", "Ir", "Ir", "Ir", "Ir", "Ir", "Ir", "Ir", "Ir", "Mo", "Mo", "Ir", "Ir", "Ir", "Ir"], "cartesian_positions_angstrom": [[-8.696, 2.08, -17.665], [-8.645, 5.126, -17.654], [-1.799, 3.644, -17.674], [-1.879, 0.67, -17.618], [-4.131, 5.011, -17.608], [-6.409, 3.603, -17.6], [-6.359, 0.717, -17.607], [-4.085, 2.168, -17.57], [-8.102, 3.531, -15.588], [-7.944, 0.801, -15.494], [-1.208, 2.12, -15.512], [-3.364, 3.719, -15.485], [-3.435, 0.619, -15.419], [-5.786, 4.984, -15.386], [-5.71, 2.285, -15.253], [-1.024, 5.172, -15.021], [-5.816, 2.424, -13.416], [-5.998, 5.135, -13.334], [-4.226, 4.674, -13.259], [-0.922, 5.294, -13.321], [-7.62, 1.544, -13.144], [-1.716, 1.891, -13.078], [0.018, 2.629, -12.674], [-3.392, 0.441, -13.148], [-3.065, 3.205, -12.688], [-7.314, 1.402, -11.232], [-4.612, 4.403, -11.104], [-1.689, 1.571, -11.107], [-7.527, 4.11, -10.919], [-0.047, 3.118, -10.863], [-4.57, 1.777, -10.861], [-6.063, 2.903, -10.741], [-1.557, 4.22, -10.768], [-3.082, 3.0, -10.749], [-7.534, 5.759, -10.071], [-4.567, 0.15, -10.012], [-1.534, 0.069, -10.019], [-9.069, 0.09, -9.074], [-6.071, 0.045, -8.977], [-3.055, 0.087, -8.985], [-9.104, 2.821, -8.963], [-6.079, 2.911, -8.848], [-3.068, 2.933, -8.85], [-1.505, 2.941, -7.88], [-7.623, 2.925, -7.848], [-4.567, 2.933, -7.784], [-9.108, -0.03, -7.067], [-6.083, 5.74, -7.029], [-3.035, 5.75, -7.04], [-1.493, 4.562, -7.044], [-7.618, 4.545, -7.011], [-4.558, 4.548, -6.945], [-1.506, 1.357, -6.907], [-7.602, 1.344, -6.886], [-4.563, 1.334, -6.866], [-3.022, 0.153, -5.064], [-0.004, 0.153, -5.066], [-6.087, 0.153, -5.055], [-3.038, 2.77, -4.931], [0.0, 2.77, -4.931], [-6.076, 2.77, -4.931], [-1.519, 1.561, -4.864], [-7.596, 1.561, -4.864], [-4.557, 1.561, -4.864], [-3.038, 4.38, -4.054], [0.0, 4.38, -4.054], [-6.076, 4.38, -4.054], [-1.519, 4.423, -3.02], [-7.596, 4.423, -3.02], [-4.557, 4.423, -3.02], [-1.519, 1.426, -2.931], [-7.596, 1.426, -2.931], [-4.557, 1.426, -2.931], [0.0, 1.469, -1.897], [-6.076, 1.469, -1.897], [-3.038, 1.469, -1.897], [-1.519, 4.288, -1.087], [-7.596, 4.288, -1.087], [-4.557, 4.288, -1.087], [0.0, 3.079, -1.02], [-6.076, 3.079, -1.02], [-3.038, 3.079, -1.02], [0.0, 5.69, -0.913], [-6.076, 5.69, -0.913], [-3.038, 5.69, -0.913], [-1.519, 4.504, 0.913], [-7.596, 4.504, 0.913], [-4.557, 4.504, 0.913], [-1.519, 1.308, 1.02], [-7.596, 1.308, 1.02], [-4.557, 1.308, 1.02], [0.0, 0.099, 1.087], [-6.076, 0.099, 1.087], [-3.038, 0.099, 1.087], [-1.519, 2.918, 1.897], [-7.596, 2.918, 1.897], [-4.557, 2.918, 1.897], [0.0, 2.961, 2.931], [-6.076, 2.961, 2.931], [-3.038, 2.961, 2.931], [0.0, 5.772, 3.02], [-6.076, 5.772, 3.02], [-3.038, 5.772, 3.02], [-7.596, 0.006, 4.054], [-4.557, 0.006, 4.054], [-1.519, 0.006, 4.054], [0.0, 2.826, 4.864], [-6.076, 2.826, 4.864], [-3.038, 2.826, 4.864], [-7.596, 1.616, 4.931], [-4.557, 1.616, 4.931], [-1.519, 1.616, 4.931], [-7.626, 4.229, 5.046], [-4.529, 4.23, 5.055], [-1.52, 4.23, 5.059], [-6.09, 3.085, 6.846], [-0.001, 3.037, 6.923], [-3.024, 3.034, 6.93], [-6.101, 5.627, 6.92], [-3.024, 5.661, 7.001], [-9.105, 5.647, 7.046], [-1.505, 4.448, 7.019], [-4.561, 4.465, 7.025], [-7.606, 4.435, 7.044], [-6.194, 1.458, 7.719], [-3.003, 1.448, 7.902], [-9.08, 1.456, 7.961], [-4.659, 1.451, 8.77], [-7.549, 1.525, 8.888], [-1.497, 4.296, 8.955], [-4.588, 4.393, 8.979], [-1.505, 1.348, 9.042], [-7.537, 4.433, 9.204], [-3.039, 4.217, 9.929], [-0.026, 4.462, 10.029], [-6.0, 4.692, 10.162], [-4.896, 1.807, 10.559], [-3.14, 2.474, 10.621], [-0.57, 3.098, 11.193], [-0.252, 0.078, 11.231], [-5.464, 0.255, 11.278], [-1.577, 1.475, 11.23], [-5.484, 3.346, 11.328], [-2.817, 5.357, 11.347], [-7.502, 1.829, 11.6], [-7.466, 1.854, 13.274], [-0.757, 3.237, 13.265], [-2.957, 4.816, 13.284], [-0.589, 0.172, 13.318], [-5.29, 0.265, 13.395], [-5.186, 3.253, 13.417], [-2.904, 1.686, 13.472], [-7.528, 4.552, 13.558], [-2.203, 3.252, 15.529], [-4.493, 4.675, 15.55], [-2.158, 0.207, 15.526], [-9.075, 1.756, 15.544], [-6.756, 0.324, 15.609], [-4.476, 1.705, 15.574], [-6.704, 3.153, 15.621], [-9.015, 4.571, 15.611], [-2.955, 4.642, 17.774], [-7.52, 1.734, 17.768], [-0.672, 3.17, 17.77], [-5.212, 0.286, 17.786], [-7.476, 4.628, 17.783], [-2.917, 1.723, 17.748], [-0.665, 0.272, 17.76], [-5.204, 3.172, 17.789], [-2.205, 0.267, 19.97], [-6.755, 3.158, 19.969], [-9.017, 4.667, 19.975], [-4.448, 1.746, 19.985], [-4.495, 4.62, 19.972], [-9.063, 1.702, 19.968], [-2.189, 3.178, 19.973], [-6.728, 0.286, 19.961]]}, "structure_relaxed_in_r2scan": {"lattice_angstrom": [[0.0, 5.808, 0.0], [-9.115, 0.0, 0.0], [1.352, -0.475, 39.84]], "species": ["Mo", "Ir", "Ir", "Ir", "Mo", "Ir", "Ir", "Ir", "Ir", "Ir", "Ir", "Ir", "Ir", "Ir", "Mo", "Mo", "O", "O", "Mo", "O", "Ga", "Ga", "O", "O", "O", "O", "O", "O", "O", "Ga", "O", "Ga", "O", "Ga", "Ga", "Ga", "Ga", "O", "O", "O", "O", "O", "O", "Ga", "Ga", "Ga", "Ga", "Ga", "Ga", "O", "O", "O", "O", "O", "O", "O", "O", "O", "O", "O", "O", "Ga", "Ga", "Ga", "Ga", "Ga", "Ga", "O", "O", "O", "O", "O", "O", "Ga", "Ga", "Ga", "Ga", "Ga", "Ga", "O", "O", "O", "O", "O", "O", "O", "O", "O", "O", "O", "O", "Ga", "Ga", "Ga", "Ga", "Ga", "Ga", "O", "O", "O", "O", "O", "O", "Ga", "Ga", "Ga", "Ga", "Ga", "Ga", "O", "O", "O", "O", "O", "O", "O", "O", "O", "O", "O", "O", "Ga", "Ga", "Ga", "Ga", "Ga", "Ga", "O", "O", "O", "O", "O", "O", "Ga", "Ga", "Ga", "Ga", "O", "O", "O", "O", "Mo", "O", "O", "O", "Mo", "Ir", "Mo", "Ir", "Ir", "Ir", "Ir", "Ir", "Ir", "Ir", "Ir", "Ir", "Ir", "Mo", "Ir", "Mo", "Mo", "Mo", "Ir", "Ir", "Ir", "Ir", "Ir", "Ir", "Ir", "Ir", "Mo", "Mo", "Ir", "Ir", "Ir", "Ir"], "cartesian_positions_angstrom": [[-8.888, 2.222, -17.756], [-8.819, 5.174, -17.735], [-2.015, 3.773, -17.804], [-2.048, 0.695, -17.811], [-4.331, 5.137, -17.707], [-6.565, 3.627, -17.698], [-6.556, 0.868, -17.715], [-4.252, 2.212, -17.723], [-8.22, 3.578, -15.672], [-8.129, 0.897, -15.601], [-1.391, 2.204, -15.739], [-3.599, 3.763, -15.629], [-3.609, 0.714, -15.572], [-5.987, 5.117, -15.514], [-5.81, 2.331, -15.354], [-1.201, 5.288, -15.357], [-5.943, 2.431, -13.531], [-6.15, 5.166, -13.444], [-4.384, 4.684, -13.343], [-1.128, 5.07, -13.624], [-7.715, 1.485, -13.182], [-1.462, 3.069, -13.516], [0.125, 2.767, -12.648], [-3.594, 0.423, -13.385], [-3.102, 3.288, -12.67], [-7.345, 1.361, -11.252], [-4.718, 4.407, -11.158], [-1.537, 1.678, -10.861], [-7.554, 4.055, -10.833], [-0.082, 3.023, -10.785], [-4.566, 1.762, -10.871], [-6.069, 2.892, -10.738], [-1.528, 4.257, -10.789], [-3.016, 2.922, -10.796], [-7.543, 5.726, -10.064], [-4.58, 0.12, -10.04], [-1.516, 0.08, -9.98], [-9.047, 0.068, -9.012], [-6.07, 0.044, -8.968], [-3.08, 0.065, -8.981], [-9.092, 2.853, -8.865], [-6.077, 2.89, -8.83], [-3.077, 2.964, -8.855], [-1.524, 2.94, -7.874], [-7.602, 2.935, -7.81], [-4.561, 2.936, -7.794], [-9.104, -0.046, -7.059], [-6.076, 5.747, -7.029], [-3.041, 5.746, -7.046], [-1.506, 4.557, -7.003], [-7.596, 4.545, -6.946], [-4.563, 4.543, -6.919], [-1.522, 1.347, -6.89], [-7.592, 1.337, -6.854], [-4.557, 1.334, -6.853], [-3.028, 0.162, -5.037], [-0.008, 0.163, -5.039], [-6.078, 0.165, -5.024], [-3.038, 2.77, -4.931], [0.0, 2.77, -4.931], [-6.076, 2.77, -4.931], [-1.519, 1.561, -4.864], [-7.596, 1.561, -4.864], [-4.557, 1.561, -4.864], [-3.038, 4.38, -4.054], [0.0, 4.38, -4.054], [-6.076, 4.38, -4.054], [-1.519, 4.423, -3.02], [-7.596, 4.423, -3.02], [-4.557, 4.423, -3.02], [-1.519, 1.426, -2.931], [-7.596, 1.426, -2.931], [-4.557, 1.426, -2.931], [0.0, 1.469, -1.897], [-6.076, 1.469, -1.897], [-3.038, 1.469, -1.897], [-1.519, 4.288, -1.087], [-7.596, 4.288, -1.087], [-4.557, 4.288, -1.087], [0.0, 3.079, -1.02], [-6.076, 3.079, -1.02], [-3.038, 3.079, -1.02], [0.0, 5.69, -0.913], [-6.076, 5.69, -0.913], [-3.038, 5.69, -0.913], [-1.519, 4.504, 0.913], [-7.596, 4.504, 0.913], [-4.557, 4.504, 0.913], [-1.519, 1.308, 1.02], [-7.596, 1.308, 1.02], [-4.557, 1.308, 1.02], [0.0, 0.099, 1.087], [-6.076, 0.099, 1.087], [-3.038, 0.099, 1.087], [-1.519, 2.918, 1.897], [-7.596, 2.918, 1.897], [-4.557, 2.918, 1.897], [0.0, 2.961, 2.931], [-6.076, 2.961, 2.931], [-3.038, 2.961, 2.931], [0.0, 5.772, 3.02], [-6.076, 5.772, 3.02], [-3.038, 5.772, 3.02], [-7.596, 0.006, 4.054], [-4.557, 0.006, 4.054], [-1.519, 0.006, 4.054], [0.0, 2.826, 4.864], [-6.076, 2.826, 4.864], [-3.038, 2.826, 4.864], [-7.596, 1.616, 4.931], [-4.557, 1.616, 4.931], [-1.519, 1.616, 4.931], [-7.626, 4.221, 5.024], [-4.528, 4.224, 5.035], [-1.522, 4.226, 5.042], [-6.095, 3.083, 6.83], [-0.002, 3.033, 6.905], [-3.026, 3.031, 6.915], [-6.106, 5.614, 6.89], [-3.024, 5.658, 6.987], [-9.101, 5.639, 7.023], [-1.505, 4.445, 7.021], [-4.558, 4.461, 7.021], [-7.607, 4.424, 7.048], [-6.203, 1.444, 7.69], [-3.009, 1.441, 7.912], [-9.089, 1.445, 7.951], [-4.68, 1.446, 8.729], [-7.552, 1.529, 8.858], [-1.486, 4.292, 8.948], [-4.582, 4.393, 8.958], [-1.5, 1.34, 9.014], [-7.535, 4.447, 9.204], [-3.037, 4.174, 9.911], [-0.026, 4.476, 10.043], [-5.985, 4.696, 10.165], [-4.922, 1.807, 10.524], [-3.144, 2.414, 10.533], [-0.595, 3.112, 11.216], [-0.284, 0.1, 11.22], [-5.443, 0.262, 11.266], [-1.572, 1.511, 11.236], [-5.452, 3.349, 11.31], [-2.82, 5.282, 11.344], [-7.491, 1.844, 11.597], [-7.481, 1.843, 13.278], [-0.652, 3.298, 13.346], [-2.957, 4.808, 13.259], [-0.584, 0.2, 13.335], [-5.224, 0.342, 13.418], [-5.175, 3.243, 13.421], [-2.829, 1.729, 13.469], [-7.464, 4.639, 13.533], [-2.196, 3.312, 15.509], [-4.486, 4.682, 15.516], [-2.176, 0.208, 15.507], [-9.089, 1.772, 15.522], [-6.756, 0.349, 15.604], [-4.477, 1.774, 15.52], [-6.737, 3.198, 15.615], [-8.997, 4.64, 15.574], [-2.94, 4.664, 17.744], [-7.509, 1.766, 17.733], [-0.654, 3.177, 17.733], [-5.188, 0.305, 17.743], [-7.469, 4.675, 17.75], [-2.917, 1.772, 17.698], [-0.649, 0.34, 17.723], [-5.186, 3.234, 17.744], [-2.23, 0.311, 19.892], [-6.768, 3.227, 19.903], [-9.023, 4.674, 19.91], [-4.479, 1.773, 19.924], [-4.512, 4.663, 19.949], [-9.073, 1.754, 19.917], [-2.224, 3.218, 19.904], [-6.762, 0.303, 19.909]]}}], "notes_on_the_results": {"known_limit": "This design's search didn't favour stoichiometric faces.", "notes": ["in cells 1 and 2 one or more of the contact's atoms have at least four O neighbours, as in their oxide, which the mixed layer's thickness can miss; the barrier is that of this reacted interface", "in cells 1 and 2 the two interfaces together hold much more O than the semiconductor's formula gives, as the search could add and remove atoms; a real contact with less O to draw on could have another barrier", "the chemical potentials given are in the middle of the range that the two crystals allow; the search could add or remove atoms at those, as if from a reservoir, and the interface energy includes what that gained; had the two crystals been their only source, with pure elements left over, the same cells would give about 4.0 J/m², or less if those elements reacted in turn", "the valence edge is the highest level on the k-mesh, without spin–orbit coupling, so the gap and the hole barrier may be a little over this method's converged values"]}, "run_times": ["structure search with the learned potential PET-MAD, 3 runs (176 to 260 atoms): 893 to 1,171 s each on 16 vCPUs (AMD EPYC).", "r²SCAN relaxation, 2 runs (176 to 177 atoms): 417 to 502 s each on 16 vCPUs (AMD EPYC).", "r²SCAN single point (176 atoms): 1,113 s on 16 vCPUs (AMD EPYC).", "r²SCAN single point (177 atoms): 342 s on 16 vCPUs (AMD EPYC)."]}